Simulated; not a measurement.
{"formula": "GaSnBi2", "space_group": "P4/mmm", "property": "orbital make-up of the electronic states", "method": {"name": "r²SCAN+rVV10, with Löwdin's projections of the states", "program": "our DFT code", "known_error": "In our tests on 61 crystals, our DFT code and VASP agreed within 0.05 eV on a centre and 1 point on a share nine times in ten, but another choice of orbitals often changes a share by 10 to 60% of itself, and typically moves a centre by 0.1 eV, or by 0.3 for an early metal's d and 0.7 for a metal's p."}, "notes": ["Our DFT code projects the states on free atoms' orbitals, made orthogonal by Löwdin's method, and our own script averages over energy, so counts and shares are approximate.", "A shell's centre is the mean energy of the middle 80% of its filled states, over all its element's atoms, and its marks are the means around their 10% and 90% points. Its count includes its share of the bonds, so a formally empty shell has one too.", "Energies are from the Fermi level, and states are counted down to −17 eV. A shell may have gaps between its marks, so its centre is a mean and needn't be a level. Weight in a distant band can pull a mark far out, and the centre too.", "Densities of states are of both spins, and are converged to about 5%, except beside narrow peaks and in dips. Those at the Fermi level are averaged over about 0.1 eV, so beside a steep edge they take in its tail.", "The rest of the states lies in shells that aren't named, such as most elements' outer s, or in no orbital, as between the atoms.", "These states are calculated without spin–orbit coupling, which would split Bi 6p and Sn 5p."], "values": {"filled_shells": {"Ga 4s": {"electrons_per_atom": 1.7, "centre_eV": -4.88, "lower_mark_eV": -7.5, "upper_mark_eV": -1.2}, "Ga 4p": {"electrons_per_atom": 1.5, "centre_eV": null, "lower_mark_eV": null, "upper_mark_eV": -0.7}, "Sn 5s": {"electrons_per_atom": 1.7, "centre_eV": -6.52, "lower_mark_eV": -9.1, "upper_mark_eV": -1.8}, "Sn 5p": {"electrons_per_atom": 2.2, "centre_eV": -3.29, "lower_mark_eV": null, "upper_mark_eV": -0.6}, "Bi 6s": {"electrons_per_atom": 1.9, "centre_eV": -10.79, "lower_mark_eV": -12.7, "upper_mark_eV": -4.8}, "Bi 6p": {"electrons_per_atom": 3.0, "centre_eV": -3.02, "lower_mark_eV": -7.7, "upper_mark_eV": -0.6}}, "states_at_the_fermi_level_per_eV_per_atom": 0.52, "mean_states_per_eV_per_atom_in_ranges_from_the_fermi_level": {"−1.5 to 0 eV": 0.49, "−0.3 to 0 eV": 0.58, "0 to 0.3 eV": 0.52, "0 to 1.5 eV": 0.54}, "shares_at_the_fermi_level_percent": {"Bi 6p": 49, "Sn 5p": 24, "Ga 4p": 10, "Ga 4s": 5, "Bi 6s": 4, "Sn 5s": 4, "the rest": 3}, "states_at_the_fermi_level_per_eV_per_atom_of_its_element": {"Ga 4s": 0.11, "Ga 4p": 0.22, "Sn 5s": 0.081, "Sn 5p": 0.51, "Bi 6s": 0.04, "Bi 6p": 0.51}}, "structure": {"cell": {"a": 4.83, "c": 4.727}, "sites": [["Ga", "1a", 0, 0, 0], ["Sn", "1c", 0.5, 0.5, 0], ["Bi", "2e", 0, 0.5, 0.5]], "relaxed_in": "r²SCAN+rVV10", "starting_structure": "a calculated one from the Alexandria database"}, "ground_state": {"method": "r²SCAN+rVV10", "program": "our DFT code", "energy_above_hull_meV_per_atom": 218, "magnetic_order": "none"}, "notes_on_the_results": {"notes": ["Part of Ga 4p lies far down, among the s bands, which pull its lower mark down to −11.8 eV, and can pull its centre too, which comes out at −4.12 eV, so neither is given as a value.", "Part of Sn 5p lies far down, among the s bands, which pull its lower mark down to −9.6 eV, so that isn't given as a value.", "Within 1.5 eV of the Fermi level the density of states, per eV and atom and averaged over about 0.1 eV, is highest (0.65) at the upper end of that range. Within 1.5 eV of the Fermi level it is lowest (0.34) at −0.60 eV.", "The remaining notes are on the crystal's structure and ground state.", "Spin–orbit coupling takes the ground state's density of states at the Fermi level from 0.52 to 0.63 per eV per atom."]}, "run_times": {"this_property": ["Our DFT code, r²SCAN+rVV10 single point with density of states (4 atoms, 8×8×8 k-mesh, 14×14×14 k-mesh for the density of states): 51 s on 4 vCPUs (Intel Xeon)."]}}